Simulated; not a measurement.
{"formula": "Y2O2(CN2)", "space_group": "P6_3/mmc", "property": "surface energy and band edges", "of": {"face": "(1 0 -1 0)", "termination": "half a plane of CN2, with YO at 1.07 Å beneath it as cut"}, "method": {"name": "r²SCAN on a slab, with HSE06 for the band edges that are marked so", "program": "dft", "known_error": "In our tests on ten faces, ionisation energies were on average 0.4 eV off in HSE06 and 0.8 in r²SCAN, and up to 1.1 and 1.7 too low (MgO), and seven faces' affinities 0.3 and 0.4 eV off on average, and up to 0.9 and 1.2; the surface energy is untested."}, "notes": ["The band edges are the crystal's own, and leave out the face's states in the gap.", "The cut leaves half of one plane on each side, and a face that ends in a whole plane can have very different values.", "The cut breaks 6.6 Y–N (2.57 Å) and 6.6 Y–O (2.22 Å) bonds per nm², for the two new faces together.", "The slab is bare and stoichiometric. A learned potential (PET-OMat) chose its cut and starting positions, from which r²SCAN relaxed it, with its middle held. A reconstruction may have been missed.", "The remaining notes are on the crystal's structure and ground state.", "The gap in r²SCAN is typically 20 to 30% too narrow, by our tests."], "values": {"surface_energy_J_per_m2": 0.86, "ionisation_energy_eV": 6.11, "electron_affinity_eV": 1.76, "ionisation_energy_hse06_eV": 6.67, "electron_affinity_hse06_eV": 1.49, "gap_at_face_eV": 3.77, "filled_surface_states_above_valence_top_eV": 0.47, "empty_surface_states_below_conduction_bottom_eV": 0.11, "tensile_surface_stress_averaged_over_directions_N_per_m": 1.4, "outer_atoms_move_out_from_slab_middle_A": {"C": -0.14, "N": -0.17}}, "structure": {"cell": {"a": 3.707, "c": 16.368}, "sites": [["Y", "4f", "1/3", "2/3", 0.0887], ["C", "2b", 0, 0, 0.25], ["O", "4f", "1/3", "2/3", 0.5516], ["N", "4e", 0, 0, 0.175]], "relaxed_in": "r²SCAN", "starting_structure": "a calculated one from the Materials Project", "slab": {"atoms": 84, "thickness_A": 19.3, "surface_cell": {"a": 3.71, "b": 16.37, "gamma": 90.0}}}, "ground_state": {"method": "r²SCAN", "program": "dft", "energy_above_hull_meV_per_atom": 0, "magnetic_order": "none"}, "run_times": {"this_property": ["The learned potential PET-OMat, first guess at the structure, which DFT may not use (14 atoms): 10 s on 4 vCPUs (AMD EPYC).", "The learned potential PET-OMat, screening and relaxations of candidate slabs, 3 runs (at most 128 atoms): from 44 s (1 face) to 16 min (14 faces) on 16 vCPUs (AMD EPYC), summing to 24 min.", "r²SCAN relaxation in a fixed cell (56 atoms, 5 k-points, cell with vacuum, 6 steps): 22 s on 16 vCPUs (AMD EPYC).", "r²SCAN relaxation in a fixed cell (14 atoms, 25 k-points, cell with vacuum, 6 steps): 5 s on 4 vCPUs (Intel Xeon 6975P-C).", "r²SCAN single point (56 atoms, 12 k-points, cell with vacuum): 24 s on 16 vCPUs (AMD EPYC).", "r²SCAN single point, 3 runs (14 atoms): from 5 s (36 k-points, cell with vacuum) to 12 s (96 k-points) on 4 vCPUs (Intel Xeon), summing to 27 s.", "r²SCAN relaxation in a fixed cell, 4 runs (cell with vacuum): from 7 s (28 atoms, 25 k-points, 2 steps) to 31 s (84 atoms, 5 k-points, 7 steps) on 16 vCPUs (AMD EPYC), summing to 87 s.", "r²SCAN single point, 3 runs (12 k-points, cell with vacuum): from 28 s to 42 s (both of those: 84 atoms) on 16 vCPUs (AMD EPYC), summing to 1.7 min.", "r²SCAN single point, 5 runs: from 4 s (14 atoms, 16 k-points, cell with vacuum) to 27 s (56 atoms, 4 k-points, cell with vacuum) on 4 vCPUs (AMD EPYC), summing to 81 s.", "r²SCAN single point with band energies, 3 runs (cell with vacuum): from 10 s (28 atoms, 36 k-points, bands at 16 k-points) to 1.7 min (84 atoms, 12 k-points, bands at 24 k-points) on 16 vCPUs (AMD EPYC), summing to 2.6 min.", "r²SCAN single point with band energies, 2 runs (14 atoms, bands at 1 k-point): 7 s (50 k-points) and 8 s (72 k-points) on 4 vCPUs (AMD EPYC).", "HSE06 single point with band energies (14 atoms, 50 k-points, bands at 2 k-points): 15 s on 16 vCPUs (AMD EPYC).", "HSE06 single point, 3 runs (cell with vacuum): from 9 s (14 atoms, 16 k-points) to 67 s (56 atoms, 4 k-points) on 16 vCPUs (AMD EPYC), summing to 2.1 min.", "Together these used 9.0 vCPU-hours.", "These runs were for 3 cuts of its faces together."]}}